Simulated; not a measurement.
{"material": "amorphous Ti₆₅Hf₃₅ oxide", "nominal_atomic_percent": {"Hf": 11.67, "O": 66.67, "Ti": 21.67}, "how_its_cells_were_made": "The learned potential PET-MAD-S 1.6 cooled 6 melts of about 102 atoms (starting temperature 3700 to 4100 K) at 82 to 90 K/ps, with its pressure corrected to DFT's, to 45% of their starting temperature, and then to 300 K in a few ps. VASP, in r²SCAN+rVV10 without spin, then relaxed each glass's atoms and volume at 0 K. Springs kept the hot anions from pairing. So fast a quench leaves more disorder than a real glass has, and the composition may really crystallise or unmix.", "cell": "Number 4 of 6. One cell's values scatter about the glass's.", "atoms_in_the_cell": {"Hf": 11, "O": 66, "Ti": 22}, "structure": {"method": "A learned potential's quench, last relaxed in r²SCAN+rVV10 by our DFT code.", "cubic_cell_side_angstrom": 10.366, "positions_angstrom": {"Hf": [[7.19, 5.18, 8.07], [5.32, 6.49, 3.12], [5.05, 9.45, 1.26], [2.64, 4.93, 8.18], [7.33, 1.49, 0.45], [2.19, 7.62, 5.27], [1.49, 3.01, 5.45], [4.68, 6.38, 0.05], [8.35, 6.38, 4.75], [5.81, 8.96, 7.91], [0.27, 1.1, 2.75]], "O": [[1.09, 3.87, 2.03], [0.75, 6.12, 8.41], [9.64, 5.32, 3.57], [8.93, 4.77, 1.09], [1.86, 9.01, 10.07], [2.06, 4.89, 10.17], [9.05, 4.61, 8.75], [6.22, 7.06, 7.66], [1.76, 1.22, 6.38], [4.14, 8.32, 6.92], [1.33, 1.36, 0.88], [3.23, 10.21, 1.95], [9.02, 6.73, 9.87], [3.21, 10.24, 8.39], [5.28, 1.06, 0.37], [1.96, 1.76, 3.75], [9.03, 1.03, 1.49], [7.69, 0.78, 4.27], [5.24, 9.72, 3.37], [5.06, 1.66, 8.01], [6.34, 2.06, 5.87], [4.4, 4.44, 9.18], [6.82, 2.98, 1.89], [9.93, 2.97, 6.0], [10.13, 0.18, 4.51], [9.37, 2.65, 3.49], [6.34, 6.69, 4.94], [0.45, 0.77, 8.54], [6.53, 2.95, 9.42], [4.94, 8.58, 9.7], [8.49, 6.17, 6.78], [3.52, 3.11, 6.23], [6.58, 5.8, 9.93], [7.88, 3.36, 7.19], [4.82, 2.03, 3.7], [3.14, 5.98, 6.51], [6.03, 7.47, 1.45], [2.79, 2.19, 9.2], [3.76, 2.94, 1.11], [1.23, 3.72, 7.44], [3.28, 6.77, 9.01], [1.83, 4.73, 4.42], [8.51, 0.97, 6.74], [3.6, 7.66, 1.49], [8.62, 1.79, 9.12], [0.38, 9.48, 2.05], [9.23, 8.91, 7.14], [9.29, 9.33, 9.9], [5.64, 4.79, 6.65], [4.22, 0.47, 5.6], [0.21, 6.85, 5.57], [0.27, 3.36, 9.84], [7.56, 4.01, 4.59], [4.91, 4.52, 3.95], [7.27, 5.69, 2.78], [6.58, 9.57, 6.07], [7.07, 0.04, 8.71], [1.47, 8.29, 7.18], [4.7, 5.18, 1.67], [0.84, 6.6, 1.11], [2.38, 9.43, 4.47], [7.09, 9.93, 1.18], [8.63, 7.75, 1.89], [4.02, 7.15, 4.51], [8.5, 8.29, 4.49], [1.61, 7.22, 3.33]], "Ti": [[8.75, 9.84, 5.35], [2.73, 8.42, 8.47], [10.37, 5.36, 10.06], [1.87, 3.21, 0.57], [3.36, 1.2, 7.01], [8.32, 2.46, 5.23], [8.94, 9.39, 1.29], [10.11, 7.18, 7.26], [9.8, 3.09, 8.11], [1.72, 8.09, 1.61], [6.95, 1.82, 7.81], [5.96, 0.31, 4.77], [1.81, 0.54, 9.67], [5.01, 3.34, 2.4], [4.64, 2.58, 9.66], [0.99, 5.45, 3.03], [9.13, 10.33, 8.4], [8.34, 4.04, 2.72], [7.86, 6.43, 0.9], [4.91, 6.63, 6.19], [5.15, 3.46, 5.42], [3.31, 0.35, 3.69]]}}, "density": {"method": "The volume that VASP's r²SCAN+rVV10 gave after the learned potential's quench.", "known_error": "It was 4% from the measured density (root mean square) in 45 oxide glasses and dense films.", "g_per_cm3": 6.07}, "thermal_conductivity": {"method": "Calculated by the harmonic theory of Allen and Feldman, in r²SCAN+rVV10 without spin, by our plane-wave PAW DFT code. That relaxed the cell's atoms again at its volume, to 0.003 eV/Å, and found its force constants by perturbation theory, at 500 eV and Γ. They were interpolated to 4×4×4 wavevectors, with the long-ranged forces of the Born charges. A mode's diffusivity sums its couplings to the others by the heat flux, and we gave that sum's delta function a Gaussian's standard deviation of 1.2 meV, which is four spacings of the lower half of the modes. The modes have Bose–Einstein statistics, and the structure is frozen at every temperature. Anharmonicity, the long free paths of sound waves, any electrons' heat and a film's interfaces are left out.", "known_error": "It usually reads low, and it failed its check on films. For about 55 bulk oxide glasses at room temperature, it gave a median 0.8 of the measured value, and 0.65 to 1.1 for eight in ten. About a quarter of those were measured as diffusivities, which we multiplied by our own heat capacities. For 19 oxide and nitride films the median was 0.8 too, but that range was 0.5 to 1.6, and it predicted the changes between one laboratory's films no better than assuming none. In–Zn and In–Ga–Zn oxides read 0.45 to 0.75, and no oxide of Hf or Zr could be checked. Other temperatures are nearly unchecked, and the cold values can be much lower still, as Si₃N₄'s was at 100 K.", "cautions": ["Some of these results are doubtful; see the notes after them."], "at_300_k_w_per_m_k": 1.05, "along_x_y_and_z_at_300_k_w_per_m_k": [1.08, 1.01, 1.05], "by_temperature_w_per_m_k": {"100 K": 0.472, "150 K": 0.684, "200 K": 0.845, "250 K": 0.962, "300 K": 1.05, "400 K": 1.16, "500 K": 1.22, "600 K": 1.25}, "notes_on_the_results": {"cautions": ["In this cell, some interpolated modes away from Γ are imaginary, and are left out.", "In this cell, halving or doubling the Gaussian changes the value at 100 K by 14%."]}}, "dielectric_response": {"method": "Perturbation theory in r²SCAN+rVV10 by our DFT code, on a shifted 2×2×2 mesh, with the ions' part from the harmonic modes at Γ. One soft mode can dominate that part in a cell.", "known_error": "These weren't themselves checked against measurements. In 356 oxide cells both constants were a median 2% above those of a method in VASP, whose static constant erred by about 25% against measured oxides. That one was 1.6 to 1.8 times too high for five of nine films with much La or Zr, and only 0.4 to 0.6 of the four highest measured constants, those of Nb₂O₅, SrTa₂O₆, LaLuO₃ and a bismuth borate.", "electronic_dielectric_constant": 5.35, "static_dielectric_constant": 28.1, "mean_born_charges_e": {"Hf": 5.53, "O": -2.61, "Ti": 5.07}}, "run_times": ["r²SCAN+rVV10 relaxation, perturbation theory with a field and Allen–Feldman sums in our DFT code (99 atoms): 564 s on 16 vCPUs (AMD EPYC)."]}